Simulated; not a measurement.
{"formula": "Sc3Al2", "space_group": "P4_2/mnm", "property": "magnetic ground state among collinear orders", "method": {"name": "r²SCAN", "program": "dft", "known_error": "On metals with no moment on V to Ni or in an f shell in our tests, it told rightly whether a magnet has a net moment or is an antiferromagnet in 4 of 7, gave moments to 7 of 18 that have no magnetic order, and made weak magnets' moments several times too large. Its competing phases and elements may have used any of our builds. Put on one zero, their energies agreed within 0.13 meV per atom in nine of ten, but about one magnetic run in fifty ended in another state."}, "notes": ["The moments are spins alone, and a site's is that within a sphere whose radius is about 0.4 of its atom's shortest bond.", "A label such as Sc2 counts that element's sites, in the structure's order."], "caution": "Some of these results are doubtful; see the notes after them.", "structure": {"cell": {"a": 7.726, "c": 7.105}, "sites": [["Sc", "4d", 0, 0.5, 0.25], ["Sc", "4f", 0.1508, 0.1508, 0], ["Sc", "4g", 0.299, 0.701, 0], ["Al", "8j", 0.3777, 0.3777, 0.2029]], "relaxed_in": "r²SCAN", "starting_structure": "a calculated one from the Alexandria database"}, "values": {"magnetic_order": "antiferromagnetic", "kind_of_order_is_decided_in_this_method": true, "net_moment_μB_per_formula_unit": 0.0, "site_moments_μB": {"Sc2": [0.24, -0.24, 0.2, -0.2], "Sc3": [0.17, -0.17, 0.13, -0.13]}, "list_of_orders": [{"order": "the ground state's order (spins opposed in half of the Sc2–Sc3 pairs at 3.58 Å, half of the Sc2–Sc2 pairs at 5.46 Å and none at 7.08 Å)", "energy_meV_per_magnetic_atom": -3.9}, {"order": "spins opposed in all of the Sc1–Sc1 pairs at 5.47 Å (0.5 μB on only 1/3 of the Sc)", "energy_meV_per_magnetic_atom": -3.0}, {"order": "spins opposed in half of the Sc2–Sc3 pairs at 3.58 Å, half of the Sc2–Sc2 pairs at 5.46 Å and all at 7.08 Å (0.2 μB on only 1/3 of the Sc)", "energy_meV_per_magnetic_atom": -0.8}, {"order": "parallel spins (0.3 μB on only 2/3 of the Sc)", "energy_meV_per_magnetic_atom": 0}]}, "ground_state": {"method": "r²SCAN", "program": "dft", "energy_above_hull_meV_per_atom": 32}, "notes_on_the_results": {"notes": ["By their coarse meshes of k-points, the list's energies can be several meV off.", "Learned potentials relaxed some other structures of this formula and put them higher, and DFT didn't calculate them, so one may still be lower.", "Spins are parallel out to 3.30 Å, and opposed in half of the Sc2–Sc3 pairs at 3.59 Å and in none at 3.66 Å. DFT often gives a metal weak moments that the real one lacks, so this one's may not be real.", "This is the lowest state found from 32 collinear starts. The list's distances and energies, per magnetic atom, are from rougher runs with fewer k-points, on the structure relaxed from parallel spins. With the two compared states relaxed and with the full k-points, this state lies 6.0 meV per magnetic atom below parallel spins. The list leaves out further states, from +4.2 up. The atoms that count as magnetic here are 2/3 of the Sc."]}}